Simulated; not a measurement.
{"formula": "La2ScSi2", "space_group": "Immm", "property": "magnetic ground state among collinear orders", "method": {"name": "r²SCAN", "program": "dft", "known_error": "On metals with no moment on V to Ni or in an f shell in our tests, it told rightly whether a magnet has a net moment or is an antiferromagnet in 4 of 7, gave moments to 7 of 18 that have no magnetic order, and made weak magnets' moments several times too large. Its competing phases and elements may have used any of our builds. Put on one zero, their energies agreed within 0.13 meV per atom in nine of ten, but about one magnetic run in fifty ended in another state."}, "notes": ["The moments are spins alone, and a site's is that within a sphere whose radius is about 0.4 of its atom's shortest bond.", "r²SCAN can give a metal moments that are too large, or that the real one lacks, and can choose the wrong order."], "caution": "Some of these results are doubtful; see the notes after them.", "structure": {"cell": {"a": 4.315, "b": 6.142, "c": 9.728}, "sites": [["La", "4i", 0, 0, 0.2952], ["Sc", "2b", 0, 0.5, 0.5], ["Si", "4g", 0, 0.2931, 0]], "relaxed_in": "r²SCAN", "starting_structure": "a calculated one from the Alexandria database"}, "values": {"magnetic_order": "antiferromagnetic", "kind_of_order_is_decided_in_this_method": true, "net_moment_μB_per_formula_unit": 0.0, "site_moments_μB": {"La": [0.13, -0.13], "Sc": [0.31, -0.31]}, "list_of_orders": [{"order": "the ground state's order (spins opposed in none of the Sc–Sc pairs at 4.32 Å, half at 6.13 Å and all at 6.16 Å)", "energy_meV_per_magnetic_atom": -65}, {"order": "spins opposed in all of the Sc–Sc pairs at 4.32 Å, half at 6.13 Å and all at 6.16 Å (no moment on La)", "energy_meV_per_magnetic_atom": -48}, {"order": "parallel spins", "energy_meV_per_magnetic_atom": 0}, {"order": "spins opposed in all of the Sc–Sc pairs at 4.32 Å, half at 6.13 Å and none at 6.16 Å", "energy_meV_per_magnetic_atom": 7.6}]}, "ground_state": {"method": "r²SCAN", "program": "dft", "energy_above_hull_meV_per_atom": 29}, "notes_on_the_results": {"notes": ["By their coarse meshes of k-points, the list's energies can be several meV off.", "Another structure of this formula, one from the Materials Project in space group P4/mbm, lies 13 meV per atom below the crystal.", "Spins are parallel out to 4.31 Å, and opposed in 3/5 of the Sc–Sc pairs at 6.14 Å and in all at 7.51 Å. The spins form alternating (011) layers, 5.2 Å apart.", "This is the lowest state found from 12 collinear starts. The list's distances and energies, per Sc, are from rougher runs with fewer k-points, on the structure relaxed from parallel spins. With the two compared states relaxed and with the full k-points, this state lies 67 meV per Sc below parallel spins. The list leaves out further states, from +26 up.", "In its magnetic order, a distortion shifts atoms by up to 0.01 Å, which is averaged out in the structure that is given."]}}